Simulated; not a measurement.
{"formula": "TiFe22B6", "space_group": "Fm-3m", "property": "relaxed structure and formation energy", "method": {"name": "r²SCAN", "program": "dft", "known_error": "On magnetic metals in our tests, it missed measured formation enthalpies by 0.08 eV per atom and volumes by 2% on average. Its competing phases and elements may have used any of our builds. Put on one zero, their energies agreed within 0.13 meV per atom in nine of ten, but about one magnetic run in fifty ended in another state."}, "notes": ["A learned potential took the relaxation's first steps, and DFT finished it. No distortion of lower symmetry was looked for, except any that an order of spins or orbitals brings, so the crystal may be unstable against one.", "The hull is built from a list of measured and predicted phases of these elements, in the same method. Most of those were relaxed by a learned potential and then loosely by DFT, which in a few left the potential's cell as it was.", "In our tests the cohesive energies of 22 transition metals missed by 0.4 eV per atom on average, and a compound carries its elements' errors in proportion.", "The states at the Fermi level are averaged over about 0.1 eV.", "A label such as Fe1 counts that element's sites, in the structure's order.", "The formation energy is relative to ω-Ti (lower in r²SCAN than its usual form), ferromagnetic bcc Fe and α-rhombohedral B.", "Our list of phases has no other structure of this formula, so none was compared.", "r²SCAN puts the magnetic metals Cr, Fe and Co too low in energy beside many of their compounds, so one that has been made can seem unstable, most of all where that element is among its competing phases. In our tests, the formation energies of CoSb, Co₂P, Zr₂Co, HfCo₂, FeGe, FeSi and Cr₃Si lay about 0.1 to 0.2 eV per atom above measured ones, but those of Pt's alloys with Cr or Fe (CrPt₃, FePt, FePt₃ and Fe₃Pt) lay about as far below.", "r²SCAN can give a metal moments that are too large, or that the real one lacks, and can choose the wrong order."], "structure": {"cell": {"a": 10.676}, "sites": [["Ti", "4a", 0, 0, 0], ["Fe", "8c", 0.25, 0.25, 0.25], ["Fe", "32f", 0.3832, 0.3832, 0.3832], ["Fe", "48h", 0, 0.1734, 0.1734], ["B", "24e", 0.2721, 0, 0]], "relaxed_in": "r²SCAN", "before_relaxation": {"source": "a calculated one from the Alexandria database", "space_group": "Fm-3m", "cell": {"a": 10.601}, "sites": [["Ti", "4a", 0, 0, 0], ["Fe", "8c", 0.25, 0.25, 0.25], ["Fe", "32f", 0.3816, 0.3816, 0.3816], ["Fe", "48h", 0, 0.1724, 0.1724], ["B", "24e", 0.2732, 0, 0]]}}, "values": {"formation_energy_eV_per_atom": -0.147, "energy_above_hull_meV_per_atom": 69, "cohesive_energy_eV_per_atom": 5.13, "band_gap_eV": 0.0, "states_at_fermi_level_per_eV_per_atom": 0.49, "unenhanced_sommerfeld_coefficient_mJ_per_K2_per_mol_of_atoms": 1.15, "density_g_per_cm3": 7.32, "volume_Å3_per_atom": 10.49, "magnetic_order": "ferrimagnetic", "kind_of_order_is_decided_in_this_method": true, "net_moment_μB_per_formula_unit": 52.26, "dimensions_of_bonding": 3, "is_polar": false, "nearest_neighbours_Å": {"Fe–B": 2.13, "Fe–Fe": 2.31, "Ti–Fe": 2.62}, "neighbours": {"Ti": "12 Fe at 2.62 Å and 6 B at 2.91 Å", "Fe1": "16 Fe (4 at 2.46 and 12 at 2.91 Å)", "Fe2": "3 B at 2.13 Å and 10 Fe (1 at 2.46, 3 at 2.49 and 6 at 2.63 Å)", "Fe3": "2 B at 2.13 Å, 11 Fe (1 at 2.31 and 10 at 2.62 to 2.91 Å) and 1 Ti at 2.62 Å", "B": "8 Fe at 2.13 Å and 1 Ti at 2.91 Å"}, "lowest_mixture_of_other_formulas": [{"formula": "Fe", "share_of_atoms": 0.483}, {"formula": "Fe2B", "space_group": "I4/mcm", "share_of_atoms": 0.414, "formation_energy_eV_per_atom": -0.243, "structure_is_from": "the Materials Project"}, {"formula": "TiB2", "space_group": "P6/mmm", "share_of_atoms": 0.103, "formation_energy_eV_per_atom": -1.115, "structure_is_from": "the Materials Project"}], "energy_above_that_mixture_meV_per_atom": 69}, "run_times": {"relaxation_and_ground_state": ["The learned potential PET-OMat, first guess at the structure, which DFT may not use (29 atoms): 12 s on 4 vCPUs (Intel Xeon).", "r²SCAN single point (29 atoms, 3×3×3 k-mesh, spin-polarised): 59 s on 4 vCPUs (Intel Xeon).", "r²SCAN single point (29 atoms, 5×5×5 k-mesh, spin-polarised, light settings): 25 s on 16 vCPUs (Intel Xeon).", "r²SCAN relaxation, 3 runs (29 atoms, 5×5×5 k-mesh, spin-polarised): from 13 s (5 steps) to 3.1 min (6 steps) on 16 vCPUs, summing to 3.7 min.", "r²SCAN single point (29 atoms, 5×5×5 k-mesh, light settings): 17 s on 4 vCPUs (Intel Xeon).", "r²SCAN single point, 13 runs (spin-polarised): from 6 s (29 atoms, 128 k-points, light settings) to 61 s (29 atoms, 5×5×5 k-mesh, light settings) on 16 vCPUs, summing to 5.7 min.", "r²SCAN single point with band energies (29 atoms, 7×7×7 k-mesh, bands at 47 k-points, spin-polarised): 70 s on 16 vCPUs (Intel Xeon).", "Together these used 3.0 vCPU-hours."]}}